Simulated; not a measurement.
{"material": "amorphous Sb₃₄Ge₁₅Se₅₁", "family": "selector and phase-change alloys", "design": {"base": "Se", "second": "Sb", "second_percent": 34, "third": "Ge", "third_percent": 15, "fourth": null, "fourth_percent": 0}, "nominal_atomic_percent": {"Ge": 15.0, "Sb": 34.0, "Se": 51.0}, "method": "One cell of this glass, which learned potentials quenched from the melt and DFT then relaxed. One cell's values scatter about the glass's. The melts were cooled under a load, which was chosen to bring six trial glasses near their measured densities. So fast a quench leaves more disorder than a real glass has, and the composition may really crystallise or unmix. VASP then calculated the cells in r²SCAN+rVV10 at one k-point, without spin. A cell counts as relaxed if no force is over 0.15 eV/Å. A learned potential proposes how the ions follow a strain or a field, and directions in which it slides are pinned. That can leave one cell's modulus a fifth too high. The moduli are Voigt's averages, an upper bound. Neighbours are counted within 0.4 Å of the sum of their covalent radii but not across four-membered rings, and their means are over the atoms. The mean bond length averages each kind of bond's median. The formation energy is from the elements' crystals and molecules, whose runs had their own cutoff and k-meshes, with no correction. The electrons' responses are plain r²SCAN's. The spectrum is of independent electrons on a finer mesh, with the empty bands raised by HSE06's shift. Tauc's line is fitted where α is 100,000 to 400,000 per cm. The index is at 1550 nm, from that spectrum alone. The index leaves out the defects' absorption, below the Tauc gap or under 0.25 eV in r²SCAN. A nearly gapless cell's index can be a fifth from the others'.", "check_against_measurements": {"summary": "Against measurements on chalcogenide films and glasses, this method's mean error, and its root-mean-square error in a change, were: density 3% low and 4% (32 cases, and 1 with no value); Young's modulus 14% low and 20% (32 cases); index 7% high and 11% (18 cases); dielectric constant κ 4% high and 24% (8 cases, and 2 with no value); Tauc gap 22% low and 29% (27 cases). Over amorphous materials of all sorts, they were 1% high and 2% for 50 bond lengths, and 1% high and 13% for 53 coordination numbers. Between like materials the Tauc gap did no better than predicting no change. There were too few cases to judge dielectric constant κ. No formation energy or thermal conductivity was compared.", "properties": {"density": {"bar": "met", "least_change_taken_as_resolved": "10%"}, "Young's modulus": {"bar": "missed, with an error in a change of 20%, against a bar of 13% and 44% for predicting no change", "least_change_taken_as_resolved": "22%"}, "refractive index": {"bar": "missed, with an error in a change of 11%, against a bar of 3.5% and 22% for predicting no change", "least_change_taken_as_resolved": "13%"}, "mean bond length": {"bar": "missed, with an error in a change of 2.7% among films, against a bar of 2% and 22% for predicting no change", "least_change_taken_as_resolved": "4%"}, "mean coordination number": {"bar": "missed, with an error in a change of 13% (15% among films), against a bar of 10% and 69% for predicting no change", "least_change_taken_as_resolved": "17%"}}, "failed": {"Tauc gap, between like materials": "an error in a change of 29%, against a bar of 9% and 24% for predicting no change"}}, "atoms_in_the_cell": {"Ge": 15, "Sb": 34, "Se": 51}, "density_g_per_cm3": 5.129, "youngs_modulus_gpa": 20.333, "mean_coordination": 2.7, "mean_bond_length_angstrom": 2.607, "formation_energy_ev_per_atom": -0.13, "static_dielectric_constant": 24.568, "refractive_index": 3.608, "tauc_gap_ev": 0.813, "bulk_modulus_gpa": 20.232, "shear_modulus_gpa": 7.63, "electronic_dielectric_constant": 12.223, "hse06_gap_between_levels_at_gamma_ev": 0.895, "failures": [], "structure_from_the_learned_potential": {"cubic_cell_side_angstrom": 14.415, "positions_angstrom": {"Ge": [[10.326, 4.903, 6.542], [0.649, 8.587, 5.166], [7.694, 14.298, 14.031], [1.164, 12.349, 4.765], [0.793, 11.099, 1.488], [10.268, 8.589, 12.373], [11.683, 8.368, 1.163], [12.697, 3.801, 2.995], [11.699, 0.313, 9.802], [5.359, 6.422, 0.87], [0.155, 4.606, 12.304], [1.804, 12.339, 8.137], [4.25, 8.867, 3.046], [7.14, 6.437, 7.457], [3.531, 0.256, 5.85]], "Sb": [[9.056, 2.181, 2.271], [1.425, 2.584, 3.898], [5.622, 10.569, 12.943], [10.885, 12.912, 6.182], [2.574, 11.937, 13.105], [3.741, 0.12, 10.754], [5.05, 2.532, 0.576], [0.049, 1.143, 12.365], [5.778, 11.638, 4.93], [7.27, 4.356, 0.964], [1.201, 5.357, 4.769], [1.838, 9.875, 9.248], [12.606, 1.963, 4.968], [8.058, 11.654, 14.115], [7.61, 11.79, 7.176], [5.201, 3.253, 6.234], [9.925, 1.441, 14.037], [10.444, 5.413, 13.563], [7.285, 6.371, 4.746], [6.59, 7.991, 12.033], [11.698, 13.936, 0.848], [4.133, 3.446, 3.221], [1.947, 7.558, 0.193], [9.685, 12.201, 11.851], [5.622, 3.826, 10.243], [14.396, 0.556, 0.777], [2.855, 2.912, 10.293], [8.003, 13.917, 10.146], [12.323, 3.983, 9.506], [5.209, 8.822, 9.625], [8.821, 9.702, 3.577], [12.941, 8.325, 7.981], [3.303, 6.115, 2.726], [13.774, 8.232, 11.698]], "Se": [[12.637, 5.187, 7.101], [7.63, 11.893, 3.099], [9.863, 6.738, 5.113], [14.089, 6.281, 13.955], [6.086, 2.036, 8.448], [1.38, 13.385, 10.256], [14.39, 3.212, 1.395], [9.678, 10.477, 6.17], [11.123, 0.418, 3.305], [12.17, 9.727, 13.325], [13.347, 1.692, 8.749], [4.016, 13.088, 7.552], [14.415, 12.086, 13.894], [4.657, 6.482, 12.951], [6.197, 8.603, 1.421], [13.397, 5.984, 3.601], [10.759, 6.618, 11.181], [5.651, 0.937, 5.088], [1.12, 7.83, 7.669], [12.678, 3.177, 12.512], [6.586, 0.651, 12.023], [9.145, 9.888, 10.768], [13.852, 12.083, 3.2], [12.523, 13.877, 11.89], [0.119, 5.325, 10.036], [1.751, 8.976, 12.264], [7.423, 8.689, 8.244], [2.323, 2.115, 6.591], [8.875, 5.059, 8.424], [2.338, 10.393, 5.26], [7.421, 3.812, 4.838], [5.05, 5.766, 8.503], [8.157, 4.369, 12.928], [0.259, 8.817, 1.86], [10.894, 10.437, 2.245], [5.612, 9.051, 5.117], [8.604, 14.073, 6.326], [6.256, 0.403, 1.463], [2.26, 3.663, 12.789], [5.543, 11.35, 10.424], [13.693, 10.315, 9.789], [0.174, 13.305, 6.682], [11.321, 12.61, 8.75], [9.71, 1.531, 10.084], [10.522, 4.367, 2.197], [9.284, 7.74, 14.411], [3.086, 0.083, 13.286], [12.923, 9.7, 5.849], [2.77, 13.785, 3.8], [3.125, 11.393, 1.23], [10.246, 2.62, 5.821]]}}, "structure_relaxed_by_dft": {"cubic_cell_side_angstrom": 14.417, "positions_angstrom": {"Ge": [[10.344, 5.108, 6.738], [0.646, 8.575, 5.133], [7.722, 14.207, 14.009], [1.203, 12.356, 4.641], [0.779, 11.126, 1.383], [10.332, 8.404, 12.506], [11.749, 8.295, 1.274], [12.468, 3.639, 3.367], [11.679, 0.305, 9.786], [5.169, 6.268, 0.773], [0.266, 4.605, 12.345], [1.785, 12.375, 8.041], [4.227, 8.829, 2.91], [7.116, 6.663, 7.502], [3.537, 0.286, 5.76]], "Sb": [[9.071, 2.006, 2.391], [1.242, 2.565, 3.824], [5.767, 10.424, 13.135], [11.181, 13.493, 5.91], [2.611, 11.845, 12.955], [3.819, 0.138, 10.647], [4.94, 2.42, 0.473], [0.083, 1.105, 12.383], [5.774, 11.69, 4.734], [7.065, 4.289, 1.065], [1.016, 5.283, 4.84], [1.779, 9.954, 9.251], [12.539, 1.802, 6.12], [8.292, 11.584, 14.068], [7.749, 11.984, 6.901], [5.157, 3.336, 6.14], [9.91, 1.37, 14.094], [10.434, 5.178, 13.931], [7.346, 6.362, 4.809], [6.596, 7.868, 12.007], [11.678, 13.84, 0.836], [3.924, 3.404, 3.067], [1.926, 7.582, 0.322], [9.812, 12.042, 11.694], [5.785, 3.958, 10.183], [14.314, 0.643, 0.827], [3.055, 2.977, 10.323], [8.066, 13.828, 10.084], [12.381, 4.159, 9.586], [5.145, 8.961, 9.736], [8.855, 9.653, 3.596], [12.851, 8.499, 7.94], [3.041, 6.115, 2.74], [13.778, 8.214, 11.709]], "Se": [[12.688, 5.425, 7.197], [7.619, 11.81, 2.913], [9.904, 6.717, 5.028], [14.154, 6.26, 13.994], [5.977, 2.099, 8.374], [1.409, 13.476, 10.156], [14.085, 3.222, 1.44], [9.626, 10.478, 5.999], [11.26, 0.591, 3.168], [12.184, 9.657, 13.414], [13.391, 1.74, 8.788], [4.016, 13.102, 7.465], [0.062, 12.019, 13.736], [4.626, 6.338, 12.784], [6.141, 8.434, 1.307], [13.321, 5.968, 3.54], [10.972, 6.427, 11.432], [5.655, 1.011, 5.032], [1.026, 7.878, 7.726], [12.774, 3.17, 12.458], [6.633, 0.506, 11.968], [9.185, 9.635, 10.827], [13.86, 12.16, 3.095], [12.479, 13.891, 11.88], [0.221, 5.366, 10.076], [1.803, 8.843, 12.147], [7.212, 8.979, 8.17], [2.289, 2.107, 6.516], [8.913, 5.542, 8.619], [2.362, 10.408, 5.203], [7.55, 3.823, 5.065], [5.031, 5.848, 8.458], [8.138, 4.306, 13.097], [0.171, 8.876, 1.891], [10.993, 10.376, 2.326], [5.621, 9.096, 4.98], [8.708, 14.258, 5.976], [6.172, 0.279, 1.37], [2.316, 3.521, 12.835], [5.663, 11.398, 10.616], [13.69, 10.403, 9.863], [0.176, 13.331, 6.534], [11.376, 12.785, 8.493], [9.697, 1.515, 10.117], [10.299, 4.36, 2.347], [9.292, 7.579, 0.115], [3.139, 14.414, 13.178], [12.916, 9.698, 5.707], [2.845, 13.779, 3.689], [3.131, 11.247, 1.089], [10.184, 2.728, 6.469]]}}, "run_times": ["melt and quench on a learned NEP in LAMMPS, and an anneal on PET-MAD-S 1.6, 6 runs (100 atoms): 1,089 to 1,345 s each on 4 vCPUs (AMD EPYC).", "r²SCAN+rVV10 relaxation in VASP, 6 runs (100 atoms): 317 to 2,112 s each on 16 vCPUs (AMD EPYC, Intel Xeon).", "r²SCAN response to a field in VASP, with no result: 9,699 s on 16 vCPUs (AMD EPYC).", "r²SCAN+rVV10 elastic constants in VASP, 6 runs (100 atoms): 649 to 1,193 s each on 16 vCPUs (AMD EPYC, Intel Xeon).", "HSE06 levels in VASP, 4 runs (100 atoms): 200 to 274 s each on 16 vCPUs (AMD EPYC).", "r²SCAN optical spectrum in VASP, 4 runs (100 atoms): 324 to 557 s each on 16 vCPUs (AMD EPYC, Intel Xeon).", "r²SCAN response to a field in VASP, 3 runs (100 atoms): 1,813 to 4,313 s each on 16 vCPUs (AMD EPYC).", "r²SCAN+rVV10 force constants in VASP, 3 runs (100 atoms): 376 to 806 s each on 16 vCPUs (AMD EPYC, Intel Xeon)."]}